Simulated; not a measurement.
{"defect": "a vacancy of N", "place": "0.8 Å into the amorphous Si₃N₄ from interface 1, Si(111) under Si₃N₄", "stack": "Si₃N₄ on Si(111)", "series": ["the N vacancy in a stack of Si₃N₄ on Si(111), by its depth at interface 1, Si(111) under Si₃N₄"], "model": "The clean cell has 280 atoms and is 11.5 × 13.3 Å in the plane. It repeats 15 Å of Si and 12 Å of amorphous Si₃N₄, with no vacuum. In the plane the Si has r²SCAN's lattice constant (a = 5.444 Å). The film is one small network of about 2.8 g/cm³, which stands in for the glass. 15% of its atoms are H, which its band edges and permittivity leave out. The channel's atoms with one, two and three bonds to N number 11, 0 and 0 at interface 1, and 11, 0 and 0 at interface 2. The cell has one twofold N atom and one fourfold N atom. The cell is one of 48 networks that were annealed by switching bonds under a model of springs, with 25 H atoms on chosen sorts of site. The learned potential PET-MAD relaxed the lowest, and r²SCAN chose among eight for a low energy, a clean gap, a small field in the channel and a usual density. The cell was aged until 47 anneals and pushes with PET-MAD proposed nothing that r²SCAN put 0.01 eV lower. r²SCAN then relaxed its atoms and its period. A real interface has many local structures, and this is only one.", "method": "Plane-wave PAW DFT in our DFT code, with waves that fade out about a cutoff of 510 eV and end at 561, the one k-point (¼, ¼, ¼) and 0.01 eV of Gaussian smearing. The meta-GGA r²SCAN and the screened hybrid HSE06 each relaxed all the atoms, at a fixed lattice. The learned potential PET-MAD, which knows no charge, relaxed 72 starts near this site and proposed 18 forms. Rough neutral single points, and then the relaxed states' orbitals, suggested which charges could be stable with the Fermi level between about -1.5 and 2.7 eV on HSE06's scale below. No charge past ±4 was tried, nor past ±2 in a cell that differs from the clean one only by an O atom or an added H. r²SCAN relaxed the likeliest forms, and some that were built by rule, with the charge +3, +1, 0 or −1. In each charge that it held, it also relaxed any new form among the lowest two that another learned potential found from those forms and 32 or more distortions. That search had two rounds, whose starts and forms are counted together, repeats included. The second had more and other distortions, and handed up to twice as many forms to r²SCAN. HSE06 relaxed the lowest of them and further starts, with the charge +1, 0 or −1. Each charge's lowest state was then solved again, in every functional, with a free spin and a search for lower electronic states. A charge counts only if it stays at the defect. Its periodic images are removed by this study's own solution of Komsa and Pasquarello's model, with a Gaussian charge and a fitted dipole between layers of calculated permittivity, lined up at the far atoms. As a check, HSE06 relaxed each state again in a cell of twice the area, without that search. A layer's band edges are calculated apart, in the same functional on a k-mesh, and lined up by the potential at its inner atoms. They are the bulk material's, and lack a thin layer's confinement, though a monolayer's are those of the lone sheet. A crystal's have r²SCAN's shift from spin–orbit coupling, which nothing else has, and a glass's lie in the tails of its bands. No energy has vibrations or temperature.", "known_errors": "Against 10 measured levels of dangling bonds at Si and SiC under SiO₂, HSE06 was 0.58 eV off on average (28% of the gap). That failed our check, as it did no better between like cases than predicting no change. On Si its +1/0 levels were on average 0.31 eV too low (28%), and its 0/−1 levels 0.13 eV too high (12%). On SiC those of a C adatom over a second-layer C, which may not be the measured centre, were 2.01 eV too high (62%). Against 46 measured levels of main-group defects in bulk crystals, placed in the middle of such stacks' channels, HSE06 gave a value for 43, and was 0.13 eV off on average (7% of the gap). That missed our marks, but beat predicting no change between like cases. Against 24 measured levels of transition metals placed likewise, HSE06 was 0.18 eV off on average (13% of the gap). That passed our check. Against 9 measured levels in insulators, which are less surely assigned, HSE06 gave a value for 7, and was 0.54 eV off on average (8% of the insulator's calculated gap), mostly too low. That missed our marks, but beat predicting no change between like cases. Against 36 measured valence offsets at insulators, HSE06 was 0.73 eV off on average (36% of their size), mostly too low. That missed our marks, but beat predicting no change between like cases. HSE06's isotropic hyperfine couplings were a median of 22% from 9 measured ones. That missed our marks, but beat predicting no change between like cases. This stack's HSE06 barrier for holes from Si into amorphous Si₃N₄, as a mean over its interfaces, is 0.50 eV (26%) under the median of 5 laboratories' measurements. This stack's HSE06 barrier for electrons from the valence edge of Si into amorphous Si₃N₄, as a mean over its interfaces, is 0.13 eV (4%) under one laboratory's measurement. At the nitride's K centre (a dangling bond on Si with three N behind it), HSE06 had the neutral's spin on that Si, as measured, at 6 of 6 sites, and the measured negative U at 2 of 6 sites (with no value at 1). The mean of its two levels was 1.22 eV too low (27% of the gap). This is no independent check. A 4×4 k-mesh moved r²SCAN's formation energies of seven defects by up to 0.03 eV (about 1%) in a stack on Si that is 12 Å wide, and a Si vacancy's by 0.18 eV (about 5%) in one of 11 Å. The search for forms had one round unless the method says two, and it can miss a lower one, above all in a glass. After one round, a harder search put some charge over 0.1 eV lower in r²SCAN in 18 of 70 random defects, by 0.55 eV on average (19% of those formation energies) and up to 1.3. After two, a third round did so in 8 of 50 others, by 0.47 eV on average (23% of those formation energies) and up to 1.0. A state with fewer than two unpaired electrons had our DFT code's light search for lower electronic states, and its standard one lowered none of 180 such states. In 139 defects, VASP's r²SCAN levels on the same structures differed by 0.02 eV on average (0.8% of the first layer's HSE06 gap).", "notes": ["The defect may have further levels in its own layer's wider gap, since a charge whose orbital lies in the bands of Si can't be kept on it here.", "At a level outside the gap of Si, one of the two charges would in time give its carrier to those bands. It stays at the defect here, since this thin cell's gap is wider or its own atoms hold it."], "conventions": "Edges, levels and orbitals count from each functional's own valence edge of Si, where that layer comes nearest to the defect. A formation energy has the Fermi level there, and exchanges atoms with N₂ molecules. Atoms keep their numbers in the clean stack. The near atoms' places count from the defect's centre, with z across the layers. Each is at its periodic image nearest that, so a bond may cross the cell's edge. An IAO charge is an atom's charge in our DFT code's intrinsic atomic orbitals. A distortion includes any shift of whole layers against each other, which so small a cell can exaggerate.", "the_site_in_the_clean_stack_in_HSE06": {"atoms": [{"atom": "N231", "bonds_angstrom": ["Si 1.727", "Si 1.766", "Si 1.772"], "bond_angles_degrees": [118.5, 119.5, 121.8], "iao_charge": -1.07}], "distances_between_its_neighbours_angstrom": [3.0, 3.02, 3.09]}, "band_edges_eV": {"HSE06": {"Si": {"valence": 0.0, "conduction": 1.13}, "amorphous Si₃N₄": {"valence": -1.49, "conduction": 2.95}}, "HISS": {"Si": {"valence": 0.0, "conduction": 1.41}, "amorphous Si₃N₄": {"valence": -1.77, "conduction": 3.5}}, "TASK": {"Si": {"valence": 0.0, "conduction": 1.0}, "amorphous Si₃N₄": {"valence": -1.38, "conduction": 3.13}}, "r²SCAN": {"Si": {"valence": 0.0, "conduction": 0.76}, "amorphous Si₃N₄": {"valence": -1.16, "conduction": 2.4}}, "G₀W₀ from HSE06, in the bulk crystal, on HSE06's scale, with no like correction to the defect's levels": {"known_error": "G₀W₀'s edges aren't shown to be better than the hybrids'. It has no vertex terms or vibrations, its gap of Si is 1.41 eV, or 26% over the 1.12 measured at room temperature, and a start from r²SCAN made seven crystals' gaps 6 to 15% narrower.", "Si": {"valence": -0.55, "conduction": 0.86}}}, "lowest held charges as the Fermi level rises through the gap of Si": {"HSE06": ["+1"], "HISS": ["+1"], "TASK": ["+1", "−1"], "r²SCAN": ["+1"]}, "charge_transition_levels": [{"charges": "+1/0", "eV": {"HSE06": 1.35, "HISS": 1.68, "TASK": 1.04, "r²SCAN": 0.97}, "against Si": {"over the conduction edge": ["HSE06", "HISS", "TASK", "r²SCAN"]}, "in_HSE06": {"both_charges_can_be_the_lowest": false, "mass_weighted_distortion_angstrom_root_u": 6.8, "note": "The two charges differ in their bonds, so the distortion and any relaxation energy include that rebonding, which may have a barrier.", "from the edges of Si, eV": {"over_valence": 1.35, "under_conduction": -0.23}, "from the edges of amorphous Si₃N₄, eV": {"over_valence": 2.84, "under_conduction": 1.6}, "at the fixed atoms of charge 0": {"vertical_level_eV": 0.22, "relaxation_energy_eV": 1.13}, "eV in a cell of twice the area": 1.34}}, {"charges": "+1/−1", "eV": {"HSE06": 1.17, "HISS": 1.44, "TASK": 0.93, "r²SCAN": 0.86}, "against Si": {"over the conduction edge": ["HSE06", "HISS", "r²SCAN"], "in the gap": ["TASK"]}, "in_HSE06": {"both_charges_can_be_the_lowest": true, "mass_weighted_distortion_angstrom_root_u": 7.1, "note": "The two charges differ in their bonds, so the distortion and any relaxation energy include that rebonding, which may have a barrier.", "from the edges of Si, eV": {"over_valence": 1.17, "under_conduction": -0.04}, "from the edges of amorphous Si₃N₄, eV": {"over_valence": 2.66, "under_conduction": 1.79}, "eV in a cell of twice the area": 1.15}}, {"charges": "0/−1", "eV": {"HSE06": 0.98, "HISS": 1.21, "TASK": 0.81, "r²SCAN": 0.75}, "against Si": {"in the gap": ["HSE06", "HISS", "TASK", "r²SCAN"]}, "in_HSE06": {"both_charges_can_be_the_lowest": false, "mass_weighted_distortion_angstrom_root_u": 1.0, "from the edges of Si, eV": {"over_valence": 0.98, "under_conduction": 0.15}, "from the edges of amorphous Si₃N₄, eV": {"over_valence": 2.47, "under_conduction": 1.98}, "at the fixed atoms of charge 0": {"vertical_level_eV": 1.13, "relaxation_energy_eV": 0.15}, "at the fixed atoms of charge −1": {"vertical_level_eV": 0.83, "relaxation_energy_eV": 0.15}, "eV in a cell of twice the area": 0.96}}], "U = E(q+1) + E(q−1) − 2E(q), in eV, by q": {"0": {"HSE06": -0.38, "HISS": -0.47, "TASK": -0.23, "r²SCAN": -0.21}}, "charge_states": [{"charge": "+1", "formation_energy_eV": {"HSE06": 2.34, "HISS": 2.51, "r²SCAN": 2.79}, "in_HSE06": {"net_spin_moment_mu_B": 0, "atoms": [{"atom": "Si211", "bonds_angstrom": {"N250": 1.724, "N143": 1.795, "N228": 1.814, "Si113": 2.467}, "bond_angles_degrees": [89.4, 95.4, 101.5, 116.1, 123.0, 126.5], "iao_charge": 1.15, "iao_charge_in_the_clean_stack": 1.49}, {"atom": "Si186", "bonds_angstrom": {"N237": 1.729, "N220": 1.73, "N225": 1.744, "N139": 1.923}, "bond_angles_degrees": [88.1, 107.0, 111.1, 112.7, 113.9, 120.3], "iao_charge": 1.46, "iao_charge_in_the_clean_stack": 1.46}, {"atom": "Si113", "bonds_angstrom": {"Si103": 2.352, "Si107": 2.354, "Si104": 2.41, "Si211": 2.467}, "bond_angles_degrees": [95.1, 103.6, 103.7, 104.5, 107.9, 139.2], "iao_charge": -0.09, "iao_charge_in_the_clean_stack": 0.43}], "distances_across_the_defect_angstrom": {"Si211–Si113": 2.47, "Si186–Si113": 4.03, "Si211–Si186": 4.07}, "new_bonds_angstrom": {"Si113–Si211": 2.47, "N139–Si186": 1.92}, "largest_move_of_a_host_atom_angstrom": {"within 5 Å": 1.14, "beyond": 0.34}, "included_correction_for_periodic_images_eV": 0.1, "near_atoms_angstrom": {"Si113": [-0.46, 0.13, -1.41], "Si211": [-0.84, 1.14, 0.81], "N143": [0.5, 1.66, 1.89], "N220": [0.94, -0.97, 2.34], "Si186": [1.92, -1.82, 1.19], "N250": [-2.05, 0.69, 1.95], "Si103": [1.48, 1.2, -2.22], "H128": [-2.18, -2.13, 0.4], "N228": [-1.93, 2.46, 0.21], "Si104": [-0.37, -2.05, -2.43], "N237": [1.07, -3.03, 0.3], "N225": [3.08, -0.95, 0.22], "H148": [1.43, 2.88, 0.74], "Si178": [1.42, 0.64, 2.96], "H144": [0.17, 2.51, 2.34], "Si107": [-2.32, 1.15, -2.43], "Si120": [3.26, -0.16, -1.41], "N139": [3.4, -2.69, 2.06]}}, "change of HSE06's formation energy in a cell of twice the area, eV": 0.03, "higher_forms_without_the_electronic_search": {"r²SCAN": [{"eV_higher": 0.51, "net_spin_moment_mu_B": 0, "new_bonds_angstrom": {"Si113–Si186": 2.58, "N149–Si206": 1.79, "Si191–N280": 2.16, "Si211–N269": 1.87}, "broken_bonds_angstrom": {"Si206–N250": 2.91}}, {"eV_higher": 0.83, "net_spin_moment_mu_B": 0, "new_bonds_angstrom": {"Si113–Si211": 2.48, "H128–N250": 1.02, "N139–Si186": 1.94, "N149–Si206": 1.84}, "broken_bonds_angstrom": {"N127–H128": 2.86, "Si206–N250": 2.89}}]}}, {"charge": "0", "formation_energy_eV": {"HSE06": 3.69, "HISS": 4.19, "r²SCAN": 3.75}, "in_HSE06": {"net_spin_moment_mu_B": 1, "atoms": [{"atom": "Si211", "bonds_angstrom": {"N250": 1.72, "N143": 1.789, "N228": 1.802, "Si113": 2.444}, "bond_angles_degrees": [90.0, 104.2, 104.2, 115.4, 118.2, 123.0], "iao_charge": 1.15, "iao_charge_in_the_clean_stack": 1.49}, {"atom": "Si186", "bonds_angstrom": {"N225": 1.772, "N237": 1.776, "N220": 1.785, "Si113": 2.558}, "bond_angles_degrees": [103.2, 106.0, 109.5, 110.2, 112.3, 114.9], "iao_charge": 1.14, "iao_charge_in_the_clean_stack": 1.46}, {"atom": "Si113", "bonds_angstrom": {"Si103": 2.356, "Si211": 2.444, "Si104": 2.492, "Si186": 2.558, "Si107": 2.602}, "iao_charge": -0.16, "iao_charge_in_the_clean_stack": 0.43}], "distances_across_the_defect_angstrom": {"Si211–Si113": 2.44, "Si186–Si113": 2.56, "Si211–Si186": 3.32}, "new_bonds_angstrom": {"Si113–Si186": 2.56, "Si113–Si211": 2.44}, "largest_move_of_a_host_atom_angstrom": {"within 5 Å": 0.66, "beyond": 0.19}, "hirshfeld_spins": {"Si107": 0.18, "Si186": 0.14, "Si104": 0.1, "Si211": 0.08}, "hyperfine_couplings_MHz": [{"atom": "Si186", "isotope": "Si-29", "isotropic": -269.4, "principal_values": [-307.6, -250.6, -250.0]}, {"atom": "Si107", "isotope": "Si-29", "isotropic": -204.1, "principal_values": [-257.1, -178.3, -176.9]}, {"atom": "Si211", "isotope": "Si-29", "isotropic": -203.1, "principal_values": [-226.2, -191.9, -191.1]}, {"atom": "Si104", "isotope": "Si-29", "isotropic": -111.3, "principal_values": [-141.8, -96.9, -95.2]}], "localised_orbitals": [{"eV": 0.3, "spin": "up", "filling": 1.0, "share_on_the_near_atoms": 0.59, "largest_shares": {"Si107": 0.16, "Si186": 0.1, "Si104": 0.09, "Si113": 0.08}}, {"eV": 1.07, "spin": "down", "filling": 0.0, "share_on_the_near_atoms": 0.61, "largest_shares": {"Si107": 0.14, "Si186": 0.1, "Si104": 0.09, "Si113": 0.08}}], "included_correction_for_periodic_images_eV": 0.0, "near_atoms_angstrom": {"Si113": [-0.17, 0.01, -1.1], "Si211": [-0.85, 1.27, 0.88], "Si186": [1.29, -1.25, 0.58], "N220": [0.8, -0.84, 2.25], "N143": [0.48, 1.79, 1.95], "Si103": [1.52, 1.2, -2.22], "N250": [-2.08, 0.73, 1.96], "N225": [2.96, -0.85, 0.17], "N237": [0.97, -2.96, 0.19], "H128": [-2.31, -2.17, 0.4], "N228": [-1.97, 2.53, 0.23], "Si104": [-0.42, -2.05, -2.49], "H148": [1.42, 2.9, 0.73], "Si178": [1.38, 0.69, 2.96], "Si107": [-2.21, 1.06, -2.34], "H144": [0.22, 2.68, 2.38], "Si120": [3.32, -0.13, -1.45]}}, "change of HSE06's formation energy in a cell of twice the area, eV": 0.01}, {"charge": "−1", "formation_energy_eV": {"HSE06": 4.67, "HISS": 5.39, "r²SCAN": 4.5}, "in_HSE06": {"net_spin_moment_mu_B": 0, "atoms": [{"atom": "Si211", "bonds_angstrom": {"N250": 1.738, "N143": 1.808, "N228": 1.815, "Si113": 2.416}, "bond_angles_degrees": [89.1, 102.3, 106.1, 116.2, 118.6, 122.3], "iao_charge": 1.08, "iao_charge_in_the_clean_stack": 1.49}, {"atom": "Si186", "bonds_angstrom": {"N225": 1.788, "N237": 1.801, "N220": 1.819, "Si113": 2.463}, "bond_angles_degrees": [105.5, 108.4, 108.8, 110.3, 110.4, 113.1], "iao_charge": 1.04, "iao_charge_in_the_clean_stack": 1.46}, {"atom": "Si113", "bonds_angstrom": {"Si103": 2.348, "Si211": 2.416, "Si186": 2.463, "Si104": 2.483, "Si107": 2.618}, "iao_charge": -0.07, "iao_charge_in_the_clean_stack": 0.43}], "distances_across_the_defect_angstrom": {"Si211–Si113": 2.42, "Si186–Si113": 2.46, "Si211–Si186": 3.32}, "new_bonds_angstrom": {"Si113–Si186": 2.46, "Si113–Si211": 2.42}, "largest_move_of_a_host_atom_angstrom": {"within 5 Å": 0.72, "beyond": 0.24}, "localised_orbitals": [{"eV": 0.91, "spin": "both", "filling": 1.0, "share_on_the_near_atoms": 0.61, "largest_shares": {"Si107": 0.17, "Si104": 0.1, "Si186": 0.09, "Si113": 0.08}}], "included_correction_for_periodic_images_eV": 0.08, "near_atoms_angstrom": {"Si113": [-0.15, -0.02, -1.05], "Si211": [-0.84, 1.29, 0.86], "Si186": [1.29, -1.24, 0.53], "N220": [0.82, -0.84, 2.24], "N143": [0.47, 1.81, 1.98], "Si103": [1.51, 1.18, -2.2], "N250": [-2.07, 0.74, 1.96], "N225": [3.0, -0.87, 0.17], "N237": [1.0, -2.99, 0.2], "H128": [-2.27, -2.17, 0.38], "Si104": [-0.39, -2.04, -2.48], "N228": [-2.0, 2.53, 0.23], "H148": [1.4, 2.92, 0.75], "Si178": [1.38, 0.69, 2.96], "Si107": [-2.17, 1.05, -2.33], "Si120": [3.32, -0.14, -1.45], "H144": [0.19, 2.67, 2.45]}}, "change of HSE06's formation energy in a cell of twice the area, eV": -0.01, "higher_forms_without_the_electronic_search": {"r²SCAN": [{"eV_higher": 0.15, "net_spin_moment_mu_B": 0, "new_bonds_angstrom": {"Si113–Si186": 2.48, "Si113–Si211": 2.4}}, {"eV_higher": 0.49, "net_spin_moment_mu_B": 0, "new_bonds_angstrom": {"Si113–Si211": 2.38, "Si186–Si211": 2.4}, "broken_bonds_angstrom": {"Si211–N228": 3.11}}]}}], "to_add_to_HSE06's_formation_energies_eV": {"with N from amorphous Si₃N₄ that is in equilibrium with the element Si": -1.57}, "charges_tried_and_not_held": {"r²SCAN": {"+3": "a hole lay in the stack's own filled states, wholly or in part"}}, "agreement_of_the_functionals": {"formation_energies_of_one_sign": "3 of 3"}, "run_times": ["r²SCAN relaxation in our DFT code, 20 runs (279 to 280 atoms): 68 to 587 s each on 16 vCPUs (AMD EPYC, AMD EPYC 9755, Intel Xeon).", "search of the defect's forms with the learned potential PET-MAD, 2 runs (279 atoms): 651 to 717 s each on 16 vCPUs (AMD EPYC).", "r²SCAN single point with a search for lower states in our DFT code, 4 runs (279 to 280 atoms): 126 to 221 s each on 16 vCPUs (AMD EPYC, AMD EPYC 9755).", "r²SCAN rough single points on the proposed forms in our DFT code, 4 runs (279 atoms): 42 to 233 s each on 16 vCPUs (AMD EPYC, Intel Xeon).", "relaxations with a learned potential, and not DFT, 6 runs (279 atoms): 7 to 11 s each on one shared H100.", "HSE06 relaxation in our DFT code, 4 runs (279 to 280 atoms): 313 to 1,795 s each on 16 vCPUs (AMD EPYC, AMD EPYC 9755).", "HSE06 single point with a search for lower states in our DFT code (280 atoms): 31 s on one H200.", "HSE06 single point with a search for lower states in our DFT code, 6 runs (279 atoms): 507 to 1,462 s each on 32 vCPUs (AMD EPYC, Intel Xeon).", "HISS single point with a search for lower states in our DFT code, 3 runs (279 atoms): 780 to 1,133 s each on 32 vCPUs (AMD EPYC, Intel Xeon).", "HISS single point with a search for lower states in our DFT code (280 atoms): 64 s on one H200.", "TASK single point with a search for lower states in our DFT code, 4 runs (279 to 280 atoms): 107 to 264 s each on 16 vCPUs (AMD EPYC).", "HSE06 relaxation in our DFT code (560 atoms): 37 s on one H200.", "HSE06 relaxation in our DFT code, 3 runs (559 atoms): 39 to 83 s each on one H100."]}